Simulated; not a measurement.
{"formula": "Ti8Bi", "space_group": "I4/mmm", "property": "plasma frequency and Fermi velocity", "method": {"name": "r²SCAN", "program": "The DFT code and BoltzTraP2 26.3.1", "known_error": "In our tests on 28 metals, its plasma frequencies missed the measured ones by 13% in the median and were mostly too high, most of all in the magnets Fe and FeSn, at 1.7 and 2.6 times the measured."}, "notes": ["BoltzTraP2 interpolated the bands from 134 irreducible k-points. The sums over the Fermi surface are at 300 K, without spin–orbit coupling. The plasma frequency is Drude's, unscreened. All electrons are taken to have one mean free path λ, which isn't calculated. Correlations that make electrons heavier are left out."], "values": {"plasma_frequency_eV": 2.53, "rms_fermi_velocity_1e5_m_per_s": 2.11, "resistivity_times_mean_free_path_1e-16_ohm_m2": 17.6, "lowest_plasma_frequency_eV": 2.4, "highest_plasma_frequency_eV": 2.6, "resistivity_times_mean_free_path_along_best_axis_1e-16_ohm_m2": 17.4, "resistivity_times_mean_free_path_along_worst_axis_1e-16_ohm_m2": 17.6}, "structure": {"cell": {"a": 9.209, "c": 3.829}, "sites": [["Ti", "8h", 0.3248, 0.3248, 0], ["Ti", "8i", 0.342, 0, 0], ["Bi", "2a", 0, 0, 0]], "relaxed_in": "r²SCAN", "starting_structure": "a calculated one from the Alexandria database"}, "ground_state": {"method": "r²SCAN", "program": "dft", "energy_above_hull_meV_per_atom": 28, "magnetic_order": "none"}, "notes_on_the_results": {"notes": ["The plasma frequency is 2.60 eV in the ab plane and 2.40 along c, with a root mean square of 2.53. On their own k-mesh, these sums have 0.99 states per eV and atom at the Fermi level.", "The resistivity times λ is 17.6 × 10⁻¹⁶ Ω m² in the ab plane and 17.4 along c, with a harmonic mean of 17.6."]}, "run_times": {"this_property": ["r²SCAN single point with band energies (9 atoms, 320 k-points, bands at 78 k-points): 16 s on 4 vCPUs (AMD EPYC).", "r²SCAN single point with band energies, 2 runs (9 atoms, 320 k-points): 9 s (bands at 134 k-points) and 12 s (bands at 320 k-points) on 16 vCPUs (AMD EPYC).", "BoltzTraP2, band interpolation and Boltzmann transport, 2 runs (9 atoms, 8 bands): 5 s (78 irreducible k-points) and 5 s (134 irreducible k-points) on 4 vCPUs (AMD EPYC).", "Together these used 7.3 vCPU-minutes."]}}